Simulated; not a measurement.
{"formula": "Mg2Pd5Pt", "space_group": "Pbam", "property": "relaxed structure and formation energy", "method": {"name": "r²SCAN", "program": "dft", "known_error": "On alloys and other crystals with few anions or none in our tests, it missed measured formation enthalpies by 0.05 eV per atom and volumes by 1.5% on average. Its competing phases and elements may have used any of our builds. Put on one zero, their energies agreed within 0.13 meV per atom in nine of ten, but about one magnetic run in fifty ended in another state."}, "notes": ["A learned potential took the relaxation's first steps, and DFT finished it. No distortion of lower symmetry was looked for, except any that an order of spins or orbitals brings, so the crystal may be unstable against one.", "The values with spin–orbit coupling rest on a further run, with no atom moved. All the others leave it out.", "The hull is built from a list of measured and predicted phases of these elements, in the same method. Most of those were relaxed by a learned potential and then loosely by DFT, which in a few left the potential's cell as it was.", "In our tests the cohesive energies of 22 transition metals missed by 0.4 eV per atom on average, and a compound carries its elements' errors in proportion.", "The states at the Fermi level are averaged over about 0.1 eV.", "A label such as Pd1 counts that element's sites, in the structure's order.", "The formation energy is relative to hcp Mg, fcc Pd (ferromagnetic in r²SCAN, unlike the real metal; the moments lower that metal by about 10 meV per Pd atom) and fcc Pt.", "Our list of phases has no other structure of this formula, so none was compared."], "structure": {"cell": {"a": 5.544, "b": 11.089, "c": 3.953}, "sites": [["Mg", "4g", 0.2437, 0.1251, 0], ["Pd", "2b", 0, 0, 0.5], ["Pd", "4g", 0.2428, 0.3755, 0], ["Pd", "4h", 0.0102, 0.7496, 0.5], ["Pt", "2d", 0, 0.5, 0.5]], "relaxed_in": "r²SCAN", "before_relaxation": {"source": "a calculated one from the Alexandria database", "space_group": "Pbam", "cell": {"a": 5.61, "b": 11.224, "c": 3.966}, "sites": [["Mg", "4g", 0.2442, 0.1255, 0], ["Pd", "2b", 0, 0, 0.5], ["Pd", "4g", 0.2436, 0.3761, 0], ["Pd", "4h", 0.0093, 0.7493, 0.5], ["Pt", "2d", 0, 0.5, 0.5]]}}, "values": {"formation_energy_eV_per_atom": -0.491, "energy_above_hull_meV_per_atom": 6, "cohesive_energy_eV_per_atom": 4.19, "band_gap_eV": 0.0, "states_at_fermi_level_per_eV_per_atom": 0.88, "unenhanced_sommerfeld_coefficient_mJ_per_K2_per_mol_of_atoms": 2.07, "density_g_per_cm3": 10.6, "volume_Å3_per_atom": 15.19, "magnetic_order": "none", "formation_energy_with_spin_orbit_eV_per_atom": -0.485, "band_gap_with_spin_orbit_eV": 0.0, "states_at_fermi_level_with_spin_orbit_per_eV_per_atom": 0.87, "dimensions_of_bonding": 3, "is_polar": false, "nearest_neighbours_Å": {"Pd–Pt": 2.76, "Mg–Pd": 2.77}, "neighbours": {"Mg": "10 Pd (6 at 2.77, 2 at 2.78 and 2 at 2.80 Å) and 2 Pt at 2.80 Å [cuboctahedron]", "Pd1": "4 Mg at 2.77 Å, 2 Pt at 2.77 Å and 6 Pd (2 at 2.78 and 4 at 2.80 Å) [cuboctahedron]", "Pd2": "2 Pt at 2.76 Å, 4 Mg (2 at 2.77 and 2 at 2.78 Å) and 6 Pd (2 at 2.78, 2 at 2.79 and 2 at 2.80 Å) [cuboctahedron]", "Pd3": "1 Pt at 2.77 Å, 4 Mg (2 at 2.77 and 2 at 2.80 Å) and 7 Pd (2 at 2.77, 3 at 2.78 and 2 at 2.79 Å) [cuboctahedron]", "Pt": "8 Pd (4 at 2.76 and 4 at 2.77 Å) and 4 Mg at 2.80 Å [cuboctahedron]"}, "shortest_distances_of_other_pairs_Å": {"Mg–Mg": 3.87, "Pt–Pt": 3.95}, "lowest_mixture_of_other_formulas": [{"formula": "MgPd3", "space_group": "I4/mmm", "share_of_atoms": 0.833, "formation_energy_eV_per_atom": -0.471, "structure_is_from": "the Materials Project"}, {"formula": "MgPt3", "space_group": "Pm-3m", "share_of_atoms": 0.167, "formation_energy_eV_per_atom": -0.625, "structure_is_from": "the Materials Project"}], "energy_above_that_mixture_meV_per_atom": 6}, "notes_on_the_results": {"notes": ["The relaxed crystal is itself among the listed phases, one from Alexandria.", "No lower state came from starting with parallel or opposed spins."]}, "run_times": {"relaxation_and_ground_state": ["The learned potential PET-MAD, first guess at the structure, which DFT may not use (16 atoms): 16 s on 4 vCPUs (AMD EPYC).", "r²SCAN single point, 5 runs (16 atoms): from 19 s (32 k-points, spin-polarised) to 59 s (160 k-points, light settings) on 4 vCPUs, summing to 2.8 min.", "r²SCAN single point, 18 runs: from 11 s (16 atoms, 140 k-points, spin-polarised, light settings) to 76 s (32 atoms, 96 k-points, spin-polarised, light settings) on 16 vCPUs, summing to 6.3 min.", "r²SCAN relaxation (16 atoms, 180 k-points, 5 steps): 29 s on 16 vCPUs (Intel Xeon).", "r²SCAN single point with band energies (16 atoms, 180 k-points, bands at 179 k-points): 21 s on 16 vCPUs (AMD EPYC).", "r²SCAN single point with density of states (16 atoms, 108 k-points, 864-point k-mesh for the density of states): 18 s on 16 vCPUs (AMD EPYC).", "r²SCAN+SOC single point with density of states (16 atoms, 108 k-points, 864-point k-mesh for the density of states): 58 s on 16 vCPUs (AMD EPYC).", "Together these used 2.4 vCPU-hours."]}}